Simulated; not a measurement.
{"fragment": "SiH2Cl", "formula": "SiH2Cl", "covered_by": "Cl*, 6 in the cell, or 5.7 a nm²", "face": "δ-Ni₂Si(100)", "about": "Part of a network of reactions for the thermal atomic layer deposition of Ni2Si on itself. The slab was cut from the crystal at rev-vdW-DF2's lattice (a = 5.016, b = 3.715, c = 7.040 Å), and is 6.9 Å thick, with its lowest 44% of atoms held and Ni outermost. In rev-vdW-DF2 it had the lowest surface energy, by only 1 to 3%, of 57 endings of 9 low-index faces that aren't polar, each in its smallest cell, at chemical potentials midway between those of the film's equilibria with its two neighbouring solids. In rev-vdW-DF2's tests of this slab with Cl, CO and an adatom, a finer k-mesh than the energies' moved an energy of adsorption by up to 0.007 eV (0.5%), a wider cell (where the site was the same) by 0.009 eV (0.7%), and more held layers by 0.07 eV (5.0%), where the percentages are of those energies' mean size. The film is taken to be this form of the crystal, though it may grow in another, or be amorphous.", "method": "Plane-wave PAW DFT in our DFT code. rev-vdW-DF2 made the structures and vibrations, from starts that learned potentials proposed, and r²SCAN+rVV10, optB88-vdW and RPBE are single points on those structures. optB88-vdW is close kin to rev-vdW-DF2, so their agreement shows little. RPBE has no dispersion, so it binds large fragments too weakly, to the slab and to each other. A star marks what is adsorbed. Energies are electronic, with no zero-point energy unless they say so. PET-MAD ran with D3 dispersion. The slab is Ni48Si24, with its lowest 32 atoms held, in a cell of 1.05 nm² by 22.5 Å, with a dipole correction. Its k-mesh is 2×2 shifted for structures and 3×3 for energies, which are extrapolated from a Gaussian smearing of 0.2 eV. Each energy had a search for lower electronic states. rev-vdW-DF2's also tested for a magnet, and the other methods have spin only where it found one. In a bond or a structure the slab's atoms are marked (s) and the layer's (l), and z is from the slab's highest atom under the layer alone. Atoms count as bonded within 1.22 times the sum of their covalent radii plus 0.1 Å, and hollows of different stacking aren't told apart. Wavenumbers are with the slab held still, so by the reduced mass the stretch of a bond to one of its atoms is too low, by up to about half where that atom is much the lighter. The layer is held still too, so the stretch of a heavy atom's bond to one of its light atoms can be several times too low. The layer's copies are spectators, and whatever the equation names is added to them. Every structure has that same count, which stay whole on the slab but are arranged anew, and its energy is taken against the layer alone, as its own search arranged it, which needn't be the lowest way. What is added can squeeze the spectators into the rest of a small cell, which can cost more than on a wide face at this coverage. Only a metal atom that is added, bare or in a complex, may bond to spectators, and not if one of its ligands is their like. Any other bond to one counts as another species, and so as another step. Whether such a layer would form, or last at a process's temperature, isn't tested here.", "the_layer_alone_in_rev-vdW-DF2": {"copies_by_their_bonds": {"Cl to 2 Ni": 4, "Cl to 1 Ni and 1 Si": 2}}, "known_errors": ["Against 9 binding energies of H, O and small molecules on Ru, Rh and Ir, derived from measurements, the mean absolute error was 0.33 eV (29% of the mean size) in rev-vdW-DF2, 0.49 (43%) in r²SCAN+rVV10, 0.33 (29%) in optB88-vdW and 0.29 (25%) in RPBE. In rev-vdW-DF2, all of them were too strong. RPBE's error is mostly that of NH₃ and two alkanes, which it binds too weakly or not at all. In rev-vdW-DF2, 7 differences between them of over 0.2 eV (0.61 on average) were 25% off, and 100% had the right sign. So rev-vdW-DF2 missed our pass mark (0.2 eV and 25%, with differences under 50% off and 85% right in sign). Trends between faces are barely tested. No measured case had a halogen, a precursor or a large ligand, or was on Mo or a compound.", "That check is of clean faces. Among spectators only two values were checked, water's binding among O on Ru and CO's barrier to burning among O on Rh (with 0.44 of a layer, against the measured 0.5), and the mean absolute error was 0.18 eV (20% of the mean size) in rev-vdW-DF2, 0.33 (37%) in r²SCAN+rVV10, 0.18 (21%) in optB88-vdW and 0.27 (30%) in RPBE. These are too few for a pass.", "A lower arrangement may exist. A fragment that is no step's reactant has seldom had such a start.", "Of 161 random states and tops on covered faces, a search twice as long from another seed found one lower by over 0.1 eV for 29 (18%), by 1.12 eV at most, and only a higher one for 25. It found one for 1 of the 2 that had none.", "In 14 random cases with no spin in the narrower cells, VASP's r²SCAN+rVV10 gave the saddles' heights over their two ends within 0.008 eV of this program's on average (1.0% of their mean size), and 0.04 eV at worst."], "search": "The learned potential PET-MAD relaxed 64 starts, and then 48 changes to the lowest. Some were set aside, as a spectator rose out of contact with the slab (4 starts); it bonded to a spectator (4 starts); it broke up (2 starts). Another learned potential relaxed the lowest again. DFT relaxed 5 of the proposed structures.", "reaction": "SiH4(g) + HCl(g) → SiH2Cl* + 1.5 H2(g)", "its_energy_eV": {"covered": {"rev-vdW-DF2": -2.12, "r²SCAN+rVV10": -2.4, "optB88-vdW": -2.12, "RPBE": -1.06, "range": "1.34 eV, 70% of their mean size (0.28 eV without RPBE)", "signs": "agree"}, "clean": {"rev-vdW-DF2": -2.7, "r²SCAN+rVV10": -3.06, "optB88-vdW": -2.51, "RPBE": -1.93}}, "rise_from_the_clean_face_eV": {"rev-vdW-DF2": 0.58, "r²SCAN+rVV10": 0.66, "optB88-vdW": 0.39, "RPBE": 0.87, "range": "0.48 eV, 77% of their mean size (0.27 eV without RPBE)", "signs": "agree"}, "in_rev-vdW-DF2": {"bonded": "Si to 2 Ni; Cl to 1 Ni", "bonded_on_the_clean_face": "Si to 3 Ni and 1 Si; H to 1 Ni (×2)", "bonds_to_the_slab_Å": {"Si1–Ni(s)": [2.26, 2.54], "Cl4–Ni(s)": [2.25]}, "own_bonds_Å": {"Si1–H2": 1.49, "Si1–H3": 1.49, "Si1–Cl4": 2.2}, "bader_charge_e": 0.16, "bader_charges_e": {"Si1": 2.01, "H2": -0.61, "H3": -0.61, "Cl4": -0.63}, "work_function_eV": {"the_layer_alone": 5.86, "with_it": 5.56}, "wavenumbers_cm-1": "55 84 136 209 280 378 468 657 737 874 2156 2185", "to_the_nearest_spectators_Å": ["H3–Cl(l) 2.89", "H2–Cl(l) 2.89", "Si1–Cl(l) 3.46"], "structure_Å": "Si1 0.00 0.00 1.49; H2 1.24 -0.49 2.15; H3 -0.55 1.21 2.15; Cl4 -1.44 -1.52 2.18; Ni(s) 0.28 0.29 -0.74; Ni(s) -1.38 -1.45 -0.07; Cl(l) -3.07 2.49 1.49; Cl(l) 2.65 -2.93 1.49; Cl(l) 2.38 2.51 1.48"}, "run_times": ["a search for a fragment's layers with the learned potential PET-MAD (86 atoms): 2,637 s on 16 vCPUs (AMD EPYC).", "anneals by molecular dynamics, and relaxations with a learned potential, and not DFT (78 atoms): 63 s on one shared H100.", "relaxations with a learned potential, and not DFT, 2 runs (78 to 82 atoms): 1 s each on one shared H100.", "rev-vdW-DF2 relaxation of a slab in our DFT code, 9 runs (78 to 82 atoms): 44 to 141 s each on 16 vCPUs (AMD EPYC, Intel Xeon).", "rev-vdW-DF2 single point on a slab in our DFT code, with a search for lower electronic states, 4 runs (78 to 82 atoms): 32 to 912 s each on 16 vCPUs (AMD EPYC, Intel Xeon).", "a search for a fragment's poses with the learned potential PET-MAD (76 atoms): 160 s on 16 vCPUs (AMD EPYC).", "a search for a fragment's poses among spectators with the learned potential PET-MAD (82 atoms): 318 s on 16 vCPUs (Intel Xeon).", "r²SCAN+rVV10 single point on a slab in our DFT code, with a search for lower electronic states, 2 runs (78 to 82 atoms): 160 to 183 s each on 16 vCPUs (AMD EPYC).", "optB88-vdW single point on a slab in our DFT code, with a search for lower electronic states, 2 runs (78 to 82 atoms): 41 to 61 s each on 16 vCPUs (AMD EPYC).", "RPBE single point on a slab in our DFT code, with a search for lower electronic states, 2 runs (78 to 82 atoms): 30 to 54 s each on 16 vCPUs (AMD EPYC).", "rev-vdW-DF2 force constants of an adsorbate by finite differences in our DFT code (82 atoms): 278 s on 16 vCPUs (AMD EPYC)."]}